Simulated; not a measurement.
{"formula": "SiC", "space_group": "R3m", "property": "point defect", "of": {"defect": "Ti on Si's site", "site": ["Si", "3a", 0, 0, 0.2963]}, "method": {"name": "r²SCAN supercell at one k-point, searched from several starting structures in PBEsol, corrected for its size, and set against HSE06's band edges", "program": "VASP 6.6.1, with our DFT code for the band edges and the permittivity, and pydefect 0.10.1 for the correction", "known_error": "This sort of defect wasn't checked systematically, but donors' levels deeper than 0.1 eV were 0.4 eV from measured ones on average, and anion vacancies' 0.6 eV; formation energies were 0.5 eV off for Schottky and Frenkel pairs, nearly all in halides, and a like calculation of neutral oxygen vacancies was 0.8 eV off."}, "notes": ["Where Ti has a partly filled d or f shell, its levels are less sure, since r²SCAN misplaces such a shell.", "The remaining notes are on the crystal's structure and ground state.", "The gap in r²SCAN is typically 20 to 30% too narrow, by our tests."], "caution": "Some of these results are doubtful; see the notes after them.", "values": {"host_band_gap_eV": 2.92, "stable_charges": [0], "transition_levels": [], "formation_energy_with_fermi_level_at_valence_band_top_eV": {"0": 2.24, "-1": 5.41, "-2": 8.95}, "formation_energy_with_fermi_level_in_mid_gap_eV": 2.24, "growth_for_these_energies": {"favours_the_defect": "most", "chemical_potentials_from_elements_at_0_K_eV": {"Ti": -1.5, "Si": -0.14}, "in_equilibrium_with": ["solid TiC from the Materials Project"]}}, "structure": {"cell": {"a": 3.078, "c": 68.004}, "sites": [["Si", "3a", 0, 0, 0], ["Si", "3a", 0, 0, 0.0741], ["Si", "3a", 0, 0, 0.1482], ["Si", "3a", 0, 0, 0.2223], ["Si", "3a", 0, 0, 0.2963], ["Si", "3a", 0, 0, 0.4445], ["Si", "3a", 0, 0, 0.5926], ["Si", "3a", 0, 0, 0.7037], ["Si", "3a", 0, 0, 0.8519], ["C", "3a", 0, 0, 0.0278], ["C", "3a", 0, 0, 0.1019], ["C", "3a", 0, 0, 0.1759], ["C", "3a", 0, 0, 0.25], ["C", "3a", 0, 0, 0.3241], ["C", "3a", 0, 0, 0.4723], ["C", "3a", 0, 0, 0.6205], ["C", "3a", 0, 0, 0.7316], ["C", "3a", 0, 0, 0.8797]], "relaxed_in": "r²SCAN", "starting_structure": "a measured one from the Crystallography Open Database"}, "ground_state": {"method": "r²SCAN", "program": "our DFT code", "energy_above_hull_meV_per_atom": 0, "magnetic_order": "none"}, "notes_on_the_results": {"notes": ["Charges from +2 to −2 were calculated, in a supercell of 162 atoms whose images lie 9.2 Å apart. There, at one mean-value k-point, away from Γ, VASP relaxed 17 defect structures with PBEsol, and then, with r²SCAN, the best at each charge that the defect held. A relaxation stops, often at its first step in the second functional, once it is predicted to gain under 4 meV more in the first or 8 meV in the second, and that gain is counted. One that runs out of steps may have up to 50 meV left. The size correction (after Kumagai and Oba) uses a static permittivity of 9.8 to 10.3 by axis. Of three sites it is on the one that is lowest at a charge of 0, by 0.07 and 0.09 eV in PBEsol. Its other charges were started only there, and on another site its levels may differ. Of the nine sites that Si has, only three were calculated.", "Aligned by the mean electrostatic potential, HSE06's valence-band top lies 0.49 eV below r²SCAN's, and its conduction-band bottom 0.03 eV above r²SCAN's, whose gap is 2.40 eV with the supercell's settings. Unless it is said below, a deep level stays put while those edges move, so its depth changes by that edge's shift.", "The defect is neutral at every Fermi level, with no level in the gap. No negative state was found to be stable in the gap (though the crossing (0/−1) lies only 0.26 eV inside the conduction band).", "At a charge of 0, it has 4 C at 1.98 to 2.02 Å, where Si had 4 C at 1.88 Å.", "At a charge of −2, where it isn't stable, the last carriers may be the band's own, which only so small a cell holds near the defect. An electron that might trap itself beside it wasn't sought. Only the nearest neighbours are listed, so longer bonds may be left out. HSE06 often makes so wide a gap too narrow, by a few tenths of an eV or, in the widest, by over 2 eV, so levels may lie further from one edge or both than is given, and one just inside the true gap may be missed. The edges' error also passes into the formation energies of charged states, and of those with a shallow or localised carrier."]}, "run_times": {"this_property": ["Our DFT code, r²SCAN single point (18 atoms, 64 k-points): 4 s on 4 vCPUs (Intel Xeon 6975P-C).", "Our DFT code, HSE06 single point with band energies (18 atoms, 64 k-points, bands at 2 k-points): 58 s on 16 vCPUs (Intel Xeon).", "Our DFT code, r²SCAN single point with band energies (18 atoms, 100 k-points, bands at 4 k-points): 8 s on 4 vCPUs (AMD EPYC).", "Our DFT code, r²SCAN DFPT Γ-point phonons, permittivity and Born charges with their ground state (18 atoms, 64 k-points, further k-points of its own for the field's response): 91 s on 4 vCPUs (Intel Xeon 6975P-C).", "pydefect, finite-size charge corrections, 17 runs: 3 to 10 s each on 4 vCPUs, summing to 71 s.", "Its runs, timed or not, include those on the perfect crystal, and any on an element, but not those behind its hull of competing phases."]}}